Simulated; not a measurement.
{"formula": "Sc6CoIn2", "space_group": "P-62m", "property": "a calculation that gave no result", "of": {"calculation": "magnetocrystalline anisotropy", "settings": {"functional": "r2SCAN", "self-consistent": false}}, "method": {"name": "magnetocrystalline anisotropy, for the crystal as relaxed in r²SCAN", "program": "dft"}, "notes": ["The remaining notes are on the crystal's structure and ground state.", "r²SCAN puts the magnetic metals Cr, Fe and Co too low in energy beside many of their compounds, so one that has been made can seem unstable, most of all where that element is among its competing phases.", "r²SCAN can give a metal moments that are too large, or that the real one lacks, and can choose the wrong order."], "structure": {"cell": {"a": 8.162, "c": 3.455}, "sites": [["Sc", "3f", 0.3875, 0, 0], ["Sc", "3g", 0.7589, 0, 0.5], ["Co", "1a", 0, 0, 0], ["In", "2d", "1/3", "2/3", 0.5]], "relaxed_in": "r²SCAN", "starting_structure": "a calculated one from the Alexandria database"}, "ground_state": {"method": "r²SCAN", "program": "dft", "energy_above_hull_meV_per_atom": 32, "magnetic_order": "ferromagnetic"}, "notes_on_the_results": {"notes": ["The anisotropy is not settled, since the spins' response to spin–orbit coupling could not be solved."]}, "run_times": {"this_calculation": ["r²SCAN single point with force-theorem magnetic anisotropy, stopped by an error, 2 runs (9 atoms, 275 k-points, spin-polarised): 88 to 91 s each on 16 vCPUs (AMD EPYC)."]}}